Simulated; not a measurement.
{"formula": "BaSrAg4", "space_group": "Immm", "property": "Bader charges", "method": {"name": "r²SCAN, with Bader's analysis of the density", "program": "our DFT code", "known_error": "In our tests on over 100 crystals, our DFT code's and VASP's mean charges of an element differed by 0.01 e in the median, and by about 0.3 e at most, in perchlorates, where our DFT code's match a calculation with all the electrons."}, "notes": ["A Bader charge is not an oxidation state: in a salt it's usually smaller, and in an alloy it also counts how the atoms share the space.", "Our own script averages the atoms' charges, and gives any maximum of the density on a bond between two like atoms of a non-metal or metalloid to those atoms.", "Electrons between the atoms, as in an electride, count as an atom's unless the density has a maximum there."], "structure": {"cell": {"a": 4.787, "b": 8.347, "c": 8.477}, "sites": [["Ba", "2a", 0, 0, 0], ["Sr", "2c", 0.5, 0.5, 0], ["Ag", "8l", 0, 0.3338, 0.2432]], "relaxed_in": "r²SCAN", "starting_structure": "a calculated one from the Alexandria database"}, "values": {"mean_charges_e": {"Ba": 1.26, "Sr": 1.41, "Ag": -0.67}, "mean_basin_volumes_Å3": {"Ba": 28.1, "Sr": 21.4, "Ag": 30.0}}, "ground_state": {"method": "r²SCAN", "program": "our DFT code", "energy_above_hull_meV_per_atom": 11, "magnetic_order": "none"}, "run_times": {"this_property": ["Our DFT code, r²SCAN single point with Bader charges (6 atoms, 540 k-points): 29 s on 4 vCPUs (AMD EPYC)."]}}